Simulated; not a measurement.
{"formula": "SrPdSnGe2", "space_group": "I4mm", "property": "plasma frequency and Fermi velocity", "method": {"name": "r²SCAN", "program": "The DFT code and BoltzTraP2 26.3.1", "known_error": "In our tests on 28 metals, its plasma frequencies missed the measured ones by 13% in the median and were mostly too high, most of all in the magnets Fe and FeSn, at 1.7 and 2.6 times the measured."}, "notes": ["BoltzTraP2 interpolated the bands from 399 irreducible k-points. The sums over the Fermi surface are at 300 K, without spin–orbit coupling. The plasma frequency is Drude's, unscreened. All electrons are taken to have one mean free path λ, which isn't calculated. Correlations that make electrons heavier are left out."], "values": {"plasma_frequency_eV": 5.44, "rms_fermi_velocity_1e5_m_per_s": 8.76, "resistivity_times_mean_free_path_1e-16_ohm_m2": 15.3, "lowest_plasma_frequency_eV": 4.37, "highest_plasma_frequency_eV": 5.9, "resistivity_times_mean_free_path_along_best_axis_1e-16_ohm_m2": 13.6, "resistivity_times_mean_free_path_along_worst_axis_1e-16_ohm_m2": 20.3}, "structure": {"cell": {"a": 4.649, "c": 10.48}, "sites": [["Sr", "2a", 0, 0, 0], ["Pd", "2a", 0, 0, 0.3496], ["Sn", "2a", 0, 0, 0.6025], ["Ge", "4b", 0, 0.5, 0.2554]], "relaxed_in": "r²SCAN", "starting_structure": "a calculated one from the Open Quantum Materials Database"}, "ground_state": {"method": "r²SCAN", "program": "dft", "energy_above_hull_meV_per_atom": 31, "magnetic_order": "none"}, "notes_on_the_results": {"notes": ["The plasma frequency is 5.90 eV in the ab plane and 4.37 along c, with a root mean square of 5.44. On their own k-mesh, these sums have 0.33 states per eV and atom at the Fermi level.", "The resistivity times λ is 13.6 × 10⁻¹⁶ Ω m² in the ab plane and 20.3 along c, with a harmonic mean of 15.3."]}, "run_times": {"this_property": ["r²SCAN single point with band energies, 4 runs (5 atoms, 400 k-points): from 15 s (bands at 66 k-points) to 38 s (bands at 320 k-points) on 4 vCPUs (AMD EPYC), summing to 1.7 min.", "r²SCAN single point with band energies (5 atoms, 400 k-points, bands at 399 k-points): 9 s on 16 vCPUs (AMD EPYC).", "BoltzTraP2, band interpolation and Boltzmann transport, 3 runs (5 atoms, 3 bands): from 8 s (66 irreducible k-points) to 9 s (399 irreducible k-points) on 4 vCPUs (AMD EPYC), summing to 26 s.", "Together these used 11 vCPU-minutes."]}}